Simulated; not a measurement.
{"formula": "Pt5AgAs", "space_group": "P4/mmm", "property": "relaxed structure and formation energy", "method": {"name": "r²SCAN", "program": "our DFT code", "known_error": "On alloys and other crystals with few anions or none in our tests, it missed measured formation enthalpies by 0.05 eV per atom and volumes by 1.5% on average. Its competing phases and elements may have used any of our builds. Put on one zero, their energies agreed within 0.13 meV per atom in nine of ten, but about one magnetic run in fifty ended in another state."}, "notes": ["A learned potential took the relaxation's first steps, and DFT finished it. No distortion of lower symmetry was looked for, except any that an order of spins or orbitals brings, so the crystal may be unstable against one.", "The values with spin–orbit coupling rest on a further run, with no atom moved. All the others leave it out. In our tests on six compounds, our DFT code and VASP differed by 0.01 eV per atom on average in the coupling's effect on the formation energy.", "The hull is built from a list of measured and predicted phases of these elements, in the same method. Most of those were relaxed by a learned potential and then loosely by DFT, which in a few left the potential's cell as it was.", "In our tests the cohesive energies of 22 transition metals missed by 0.4 eV per atom on average, and a compound carries its elements' errors in proportion.", "The states at the Fermi level are averaged over about 0.1 eV.", "A label such as Pt1 counts that element's sites, in the structure's order.", "The formation energy is relative to fcc Pt, fcc Ag and black As (not its usual form).", "Our list of phases has no other structure of this formula, so none was compared."], "structure": {"cell": {"a": 3.95, "c": 7.254}, "sites": [["Pt", "1a", 0, 0, 0], ["Pt", "4i", 0, 0.5, 0.2838], ["Ag", "1c", 0.5, 0.5, 0], ["As", "1b", 0, 0, 0.5]], "relaxed_in": "r²SCAN", "before_relaxation": {"source": "a calculated one from the Alexandria database", "space_group": "P4/mmm", "cell": {"a": 3.986, "c": 7.316}, "sites": [["Pt", "1a", 0, 0, 0], ["Pt", "4i", 0, 0.5, 0.283], ["Ag", "1c", 0.5, 0.5, 0], ["As", "1b", 0, 0, 0.5]]}}, "values": {"formation_energy_eV_per_atom": -0.112, "energy_above_hull_meV_per_atom": 46, "cohesive_energy_eV_per_atom": 4.99, "band_gap_eV": 0.0, "states_at_fermi_level_per_eV_per_atom": 0.65, "unenhanced_sommerfeld_coefficient_mJ_per_K2_per_mol_of_atoms": 1.52, "density_g_per_cm3": 16.99, "volume_Å3_per_atom": 16.17, "magnetic_order": "none", "formation_energy_with_spin_orbit_eV_per_atom": -0.079, "band_gap_with_spin_orbit_eV": 0.0, "states_at_fermi_level_with_spin_orbit_per_eV_per_atom": 0.71, "dimensions_of_bonding": 3, "is_polar": false, "nearest_neighbours_Å": {"Pt–As": 2.52, "Pt–Ag": 2.79}, "neighbours": {"Pt1": "4 Ag at 2.79 Å and 8 Pt at 2.85 Å [cuboctahedron]", "Pt2": "2 As at 2.52 Å (103° apart), 7 Pt (4 at 2.79, 2 at 2.85 and 1 at 3.14 Å) and 2 Ag at 2.85 Å", "Ag": "12 Pt (4 at 2.79 and 8 at 2.85 Å) [cuboctahedron]", "As": "8 Pt at 2.52 Å [AsPt₈ cube]"}, "shortest_distances_of_other_pairs_Å": {"Ag–Ag": 3.95}, "lowest_mixture_of_other_formulas": [{"formula": "Pt5As2", "space_group": "C2/c", "share_of_atoms": 0.5, "formation_energy_eV_per_atom": -0.269, "structure_is_by_analogy": true}, {"formula": "PtAg", "space_group": "R-3m", "share_of_atoms": 0.286, "formation_energy_eV_per_atom": -0.082, "structure_is_from": "the Materials Project"}, {"formula": "Pt", "share_of_atoms": 0.214}], "energy_above_that_mixture_meV_per_atom": 46}, "notes_on_the_results": {"notes": ["The relaxed crystal is itself among the listed phases, one built by analogy.", "No lower state came from starting with parallel spins."]}, "run_times": {"relaxation_and_ground_state": ["The learned potential PET-MAD, first guess at the structure, which DFT may not use (7 atoms): 18 s on 4 vCPUs (AMD EPYC).", "Our DFT code, r²SCAN single point, 5 runs (7 atoms): from 8 s (72 k-points, spin-polarised) to 17 s (810 k-points) on 4 vCPUs (AMD EPYC), summing to 58 s.", "Our DFT code, r²SCAN relaxation (7 atoms, 384 k-points, 5 steps): 15 s on 4 vCPUs (AMD EPYC).", "Our DFT code, r²SCAN relaxation (7 atoms, 810 k-points, 4 steps): 9 s on 16 vCPUs (AMD EPYC).", "Our DFT code, r²SCAN single point with band energies (7 atoms, 384 k-points, bands at 175 k-points): 18 s on 4 vCPUs (AMD EPYC).", "Our DFT code, r²SCAN single point with density of states (7 atoms, 216 k-points, 1,728-point k-mesh for the density of states): 15 s on 4 vCPUs (AMD EPYC).", "Our DFT code, r²SCAN+SOC single point with density of states (7 atoms, 216 k-points, 1,728-point k-mesh for the density of states): 19 s on 16 vCPUs (AMD EPYC).", "Together these used 16 vCPU-minutes."]}}